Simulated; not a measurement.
{"formula": "Y2GeO4(CO3)", "space_group": "P-1", "property": "Seebeck coefficient against doping and temperature", "of": {"carriers": "electrons"}, "method": {"name": "Boltzmann equation at a constant relaxation time, on HSE06's bands with spin–orbit coupling, as our own script fitted them to its levels and r²SCAN's", "program": "The DFT code and BoltzTraP2 26.3.1", "known_error": "In our only tests with gaps over 1 eV in r²SCAN, on three oxides and TiCoSb, whose gaps reach 2.2 eV, it fell short of all 14 measured coefficients, typically by a third."}, "notes": ["BoltzTraP2 interpolated the bands from 161 k-points that symmetry leaves distinct, and misses further points near the edges by about 1 meV.", "Each mass is that of one parabolic band with as many electrons and the same conductivity or Seebeck coefficient.", "The values without an axis are for grains of all orientations side by side. In so low a symmetry the axes are the conductivity's principal ones, which are found anew at each doping and temperature.", "While one sign of carrier conducts, the coefficient depends on how the relaxation time changes with energy, and not on its length. The second set of values has scattering in proportion to the density of states, which in doped crystals missed measurements by more, nearly always falling short, and sometimes had the wrong sign.", "The highest power factor is sought among the dopings of 10¹⁷ to 10²¹ per cm³ that give the coefficient the carriers' own sign, and leave the Fermi level within 0.5 eV of the gap.", "Doping only moves the Fermi level in the static crystal's bands, which is crude at 10²¹ per cm³. Phonon drag and polarons are left out, and whether the crystal can be so doped or so heated isn't calculated.", "The remaining notes are on the crystal's structure and ground state.", "The gap in r²SCAN is typically 20 to 30% too narrow, by our tests."], "structure": {"cell": {"a": 6.566, "b": 6.703, "c": 6.729, "alpha": 96.78, "beta": 116, "gamma": 92.9}, "sites": [["Y", "2i", 0.2474, 0.3273, 0.3186], ["Y", "2i", 0.2508, 0.0862, 0.8001], ["Ge", "2i", 0.2368, 0.8376, 0.2547], ["C", "2i", 0.3041, 0.5878, 0.7693], ["O", "2i", 0.039, 0.2477, 0.9514], ["O", "2i", 0.1578, 0.712, 0.7543], ["O", "2i", 0.163, 0.0242, 0.4166], ["O", "2i", 0.234, 0.402, 0.669], ["O", "2i", 0.3744, 0.6569, 0.4118], ["O", "2i", 0.3974, 0.9769, 0.1586], ["O", "2i", 0.4821, 0.354, 0.1228]], "relaxed_in": "r²SCAN", "starting_structure": "a guess, made by putting other elements into another crystal's structure, and relaxing or resizing it with learned potentials"}, "values": {"net_doping_per_cm3": [1e+18, 1e+19, 1e+20, 1e+21], "seebeck_coefficient_microvolt_per_K": {"300 K": [-430, -237, -84, -34], "600 K": [-524, -328, -151, -57], "900 K": [-590, -393, -208, -83]}, "seebeck_coefficient_with_scattering_by_density_of_states_microvolt_per_K": {"300 K": [-377, -188, -49, 61], "600 K": [-465, -270, -94, 50], "900 K": [-520, -322, -135, 25]}, "seebeck_coefficient_by_axis_microvolt_per_K": {"best conducting": {"300 K": [-432, -240, -88, -48], "600 K": [-533, -337, -163, -76], "900 K": [-607, -410, -227, -100]}, "second": {"300 K": [-429, -237, -84, -15], "600 K": [-522, -326, -146, -33], "900 K": [-581, -384, -196, -60]}, "third": {"300 K": [-427, -234, -78, -11], "600 K": [-514, -318, -136, -34], "900 K": [-572, -375, -188, -65]}}, "conductivity_over_relaxation_time_1e18_per_ohm_m_s": {"300 K": [0.045, 0.44, 4.1, 21], "600 K": [0.041, 0.4, 3.7, 19], "900 K": [0.033, 0.33, 3.0, 17]}, "conductivity_over_relaxation_time_by_axis_1e18_per_ohm_m_s": {"best conducting": {"300 K": [0.053, 0.53, 5.0, 37], "600 K": [0.05, 0.5, 4.8, 33], "900 K": [0.043, 0.43, 4.1, 27]}, "second": {"300 K": [0.044, 0.43, 4.0, 17], "600 K": [0.04, 0.39, 3.6, 16], "900 K": [0.032, 0.31, 2.8, 13]}, "third": {"300 K": [0.037, 0.36, 3.2, 9.7], "600 K": [0.032, 0.32, 2.8, 9.8], "900 K": [0.025, 0.24, 2.1, 9.0]}}, "fermi_level_above_the_conduction_band_bottom_eV": {"300 K": [-0.06, 0.0, 0.12, 0.38], "600 K": [-0.19, -0.06, 0.09, 0.35], "900 K": [-0.34, -0.16, 0.04, 0.31]}, "conductivity_mass_in_electron_masses": {"300 K": [0.63, 0.64, 0.69, 1.3], "600 K": [0.7, 0.7, 0.76, 1.5], "900 K": [0.85, 0.85, 0.93, 1.7]}, "seebeck_mass_in_electron_masses": {"300 K": [0.61, 0.61, 0.64, 1.1], "600 K": [0.64, 0.64, 0.66, 0.97], "900 K": [0.7, 0.71, 0.74, 0.96]}, "highest_power_factor_over_relaxation_time_1e10_W_per_m_K2_s": {"300 K": 3.1, "600 K": 8.5, "900 K": 14}, "doping_at_that_power_factor_per_cm3": {"300 K": 4e+19, "600 K": 1e+20, "900 K": 3e+20}, "seebeck_coefficient_at_that_power_factor_microvolt_per_K": {"300 K": -136, "600 K": -136, "900 K": -148}, "gap_of_these_bands_eV": 6.24}, "ground_state": {"method": "r²SCAN", "program": "dft", "energy_above_hull_meV_per_atom": 0, "magnetic_order": "none"}, "notes_on_the_results": {"notes": ["The bands are r²SCAN's, corrected by a fit to HSE06's own levels at 40 k-points. Near the edges the fit misses a point that is left out of it by about 2 meV, on average.", "The bands have a gap of 6.24 eV, against a gap of 5.02 eV in r²SCAN with spin–orbit coupling.", "Within 0.3 eV of their bottom, the conduction bands have minima at Γ (one valley)."]}, "run_times": {"this_property": ["r²SCAN+SOC single point with band energies, 6 runs (22 atoms, 48 k-points): from 20 s (bands at 10 k-points) to 63 s (bands at 71 k-points) on 16 vCPUs, summing to 3.5 min.", "Gaussian-process model of a hybrid's correction to the bands, 3 runs: 1 to 2 s each on 4 vCPUs (AMD EPYC), summing to 4 s.", "HSE06+SOC single point with band energies, 3 runs (22 atoms, 18 k-points, light settings): from 43 s (bands at 9 k-points) to 2.4 min (bands at 12 k-points) on 32 vCPUs, summing to 4.8 min.", "BoltzTraP2, band interpolation and Boltzmann transport (22 atoms, 14 bands, 161 irreducible k-points): 7 s on 4 vCPUs (AMD EPYC).", "BoltzTraP2, band interpolation and search for valleys (22 atoms, 14 bands, 161 irreducible k-points): 3 s on 4 vCPUs (AMD EPYC).", "Together these used 3.5 vCPU-hours."]}}